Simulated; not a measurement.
{"formula": "Sr8Ag2In", "space_group": "C2/m", "property": "electric field gradients and quadrupole couplings", "method": {"name": "r²SCAN", "program": "dft", "known_error": "In our tests on 74 crystals, 83 quadrupole couplings of various elements lay typically 10% from the measured ones, and within 25% four times in five, though small ones can be far off."}, "notes": ["The gradients are for atoms at rest. Vzz is the tensor's principal value of largest size. A coupling is the size of eQVzz/h, for the isotope's tabulated quadrupole moment Q (Stone, IAEA, INDC(NDS)-0833, 2021). A site's number counts its element's sites in the structure's order.", "Spin–orbit coupling is left out, which can move the gradients at and beside In. In our tests it moved some heavy elements' by next to nothing, and Bi's in Bi₂Se₃ by over half."], "caution": "Some of these results are doubtful; see the notes after them.", "values": {"sites": {"Sr1": {"Vzz_1e21_V_per_m2": 4.38, "asymmetry": 0.34, "isotope": "87Sr", "quadrupole_coupling_size_MHz": 32.3, "highest_NQR_line_MHz": 5.33}, "Sr2": {"Vzz_1e21_V_per_m2": 5.07, "asymmetry": 0.85, "isotope": "87Sr", "quadrupole_coupling_size_MHz": 37.4, "highest_NQR_line_MHz": 5.85}, "Sr3": {"Vzz_1e21_V_per_m2": 2.7, "asymmetry": 0.79, "isotope": "87Sr", "quadrupole_coupling_size_MHz": 19.9, "highest_NQR_line_MHz": 3.14}, "Ag": {"Vzz_1e21_V_per_m2": -1.98, "asymmetry": 0.24}, "In": {"Vzz_1e21_V_per_m2": 1.38, "asymmetry": 0.06, "Vzz_axis": "at 90° to its shortest bond (to Sr)", "isotope": "115In", "quadrupole_coupling_size_MHz": 25.7, "highest_NQR_line_MHz": 4.28}}}, "structure": {"cell": {"a": 10.147, "b": 14.892, "c": 6.224, "beta": 104.66}, "sites": [["Sr", "4g", 0, 0.2378, 0], ["Sr", "4i", 0.3692, 0, 0.1884], ["Sr", "8j", 0.1944, 0.129, 0.5873], ["Ag", "4h", 0, 0.3155, 0.5], ["In", "2a", 0, 0, 0]], "relaxed_in": "r²SCAN", "starting_structure": "a calculated one from the Alexandria database"}, "ground_state": {"method": "r²SCAN", "program": "dft", "energy_above_hull_meV_per_atom": 85, "magnetic_order": "none"}, "notes_on_the_results": {"notes": ["By Löwdin's projections, In's p orbital along the axis of Vzz holds 0.88 electrons, and the two across it 0.90 each on average. These counts move charge from anions to cations, so they compare only between sites with like neighbours, and to about 0.03 electron. In our tests an imbalance of under 0.2 electron followed the gradient poorly.", "At Sr1, Sr2, Sr3 and Ag, a coarser mesh of k-points may change the gradient by up to a quarter, or by 0.04 × 10²¹ V/m² where it is small.", "Where the asymmetry is near 1, Vzz's sign and axis say little.", "The remaining notes are on the crystal's structure and ground state.", "The crystal's relaxation began in space group Cm with 11 atoms in the primitive cell, and ended within 0.03 Å of the higher symmetry of space group C2/m."]}, "run_times": {"this_property": ["r²SCAN single point with electric field gradients, 2 runs (11 atoms): 12 s (200 k-points) and 30 s (441 k-points) on 16 vCPUs (AMD EPYC).", "r²SCAN single point (11 atoms, 200 k-points): 27 s on 16 vCPUs (AMD EPYC).", "Together these used 18 vCPU-minutes."]}}